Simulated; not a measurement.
{"title": "N in place of Si, by its depth in Si(001)-2×1, with its top layer of P", "sort": "surface segregation", "process": "epitaxy on Si from the vapour, or its doping, pretreatment or contamination", "equation": "N (deep) + Si (shallow) → N (shallow) + Si (deep)", "surface": "Si(001)-2×1, with its top layer of P: rows of dimers, eight to a cell. It is clean.", "series": [{"series": "surface segregation, as the dopant changes (crystal: Si; face: (001)-2×1; cover: none; top layers: with its top layer of P; where the dopant replaces only Si, whose outermost layer is the buried second one)", "what_changes": "the dopant", "here": "N"}, {"series": "surface segregation, as the top layers change (dopant: N; crystal: Si; face: (001)-2×1; cover: none)", "what_changes": "the top layers", "here": "with its top layer of P, where the dopant replaces only Si, whose outermost layer is the buried second one"}], "method": {"slab": "The slab has 14 atomic layers, and was built at the bulk's r²SCAN+rVV10 lattice constants. Its lowest two layers are held, as is the underside's ending of H. The top's reconstruction and cover were chosen, and weren't tested against others. The dopant was relaxed from the lattice's sites, and from those with four neighbours in the lattice also with one bond stretched. No other form, such as an interstitial, was searched for. For this record DFT relaxed all but the 64 held atoms of the slab's 256 (Si₂₀₇P₁₆NH₃₂), in a periodic cell of 15.37 by 15.37 Å at 90° (2.36 nm²) that is 32.5 Å high.", "dft": "Plane-wave PAW DFT in our DFT code, with a cutoff of 510 eV (around which the plane waves fade out), the single k-point (0.25, 0.25), Gaussian smearing of 0.02 eV and a dipole correction. Structures were converged on r²SCAN+rVV10's own forces, to 0.03 eV/Å unless a doubt says otherwise, by our optimiser, in which a learned potential only chooses the next point. Each energy is then a single point with a search for lower electronic states, magnetic ones included. The values in HSE06-D3(BJ), rev-vdW-DF2 and RPBE are such single points on r²SCAN+rVV10's structures, and not those methods' own minima or saddles. RPBE has no dispersion term, so can put a state that dispersion binds, as it does a large adsorbed molecule, far too high.", "search": "Each slab was relaxed by DFT from the built lattice, with no search for rebuilt forms, so a lower form may exist.", "warnings": "The optimiser's points go through the program's interface for dynamics, which can warn of a trajectory's energy whenever the search jumps to an unrelated structure. A real change of electronic state at a given structure shows against its single point, and is then listed as a doubt."}, "known_errors": ["This sort of step missed our check against measurements. Against 6 measured segregation enthalpies on Si(001) and Ge(001), r²SCAN+rVV10 was off by 0.29 eV on average (53% of their mean size), and too low in 4. On the same structures the error was 0.30 eV (53%) in HSE06-D3(BJ), 0.26 eV (47%) in rev-vdW-DF2, 0.28 eV (51%) in RPBE. Of 9 differences over 0.3 eV between those cases, r²SCAN+rVV10 had the right sign in 8, and was off by 0.39 eV (72%) on average. The references are all one laboratory's, from growth that may not have reached equilibrium, and no compound was checked.", "On our structures, mostly of non-metals, VASP's single points repeated 133 of r²SCAN+rVV10's barriers to 0.008 eV on average (1% of their mean size), and 159 reaction energies to 0.012 eV (1%). A finer k-mesh moved such values by under 0.01 eV on average (under 1%), and by 0.17 eV at most.", "Segregation energies can depend more on the k-mesh than that average, where the dopant gives a carrier. A dopant can also give its carrier to the surface's own states, and its energy then needn't have levelled off by the deep reference's layer.", "Energies are electronic ones, extrapolated to no smearing, with no zero-point, thermal or entropy terms and no spin–orbit coupling. They hold for this slab and coverage, and the slab's size wasn't varied for this case."], "doubts": ["Some of these results are doubtful; see the notes after them."], "values": [{"quantity": "segregation energy to the second atomic layer", "definition": "The neutral slab's energy with the N atom there, less that with it in the ninth atomic layer, so it's negative where the shallower site is favoured. There is one N atom to 236 Å² of the face, so neither state is the dilute bulk's. A state whose carrier was spread out was also relaxed from the structure and moments of one in which it's trapped.", "eV": {"r²SCAN+rVV10": -0.02, "HSE06-D3(BJ)": -0.01, "rev-vdW-DF2": -0.04, "RPBE": -0.03}, "agreement": "The slab's 3 methods with dispersion agree on the sign, and span 0.03 eV."}, {"quantity": "segregation energy to the third atomic layer (between the dimer rows)", "definition": "As for the value before, at this site.", "eV": {"r²SCAN+rVV10": 0.34, "HSE06-D3(BJ)": 0.37, "rev-vdW-DF2": 0.31, "RPBE": 0.28}, "agreement": "The slab's 3 methods with dispersion agree on the sign, and span 0.06 eV, or 18% of r²SCAN+rVV10's value. RPBE, without dispersion, has the same sign as r²SCAN+rVV10."}, {"quantity": "segregation energy to the third atomic layer (under a dimer row)", "definition": "As for the value before, at this site.", "eV": {"r²SCAN+rVV10": -0.95, "HSE06-D3(BJ)": -1.0, "rev-vdW-DF2": -0.97, "RPBE": -0.86}, "agreement": "The slab's 3 methods with dispersion agree on the sign, and span 0.05 eV, or 5% of r²SCAN+rVV10's value. RPBE, without dispersion, has the same sign as r²SCAN+rVV10."}, {"quantity": "segregation energy to the fourth atomic layer (between the dimer rows)", "definition": "As for the value before, at this site.", "eV": {"r²SCAN+rVV10": 0.32, "HSE06-D3(BJ)": 0.38, "rev-vdW-DF2": 0.28, "RPBE": 0.26}, "agreement": "The slab's 3 methods with dispersion agree on the sign, and span 0.10 eV, or 31% of r²SCAN+rVV10's value. RPBE, without dispersion, has the same sign as r²SCAN+rVV10."}, {"quantity": "segregation energy to the fourth atomic layer (under a dimer row)", "definition": "As for the value before, at this site.", "eV": {"r²SCAN+rVV10": -0.44, "HSE06-D3(BJ)": -0.44, "rev-vdW-DF2": -0.53, "RPBE": -0.46}, "agreement": "The slab's 3 methods with dispersion agree on the sign, and span 0.09 eV, or 20% of r²SCAN+rVV10's value. RPBE, without dispersion, has the same sign as r²SCAN+rVV10."}, {"quantity": "segregation energy to the sixth atomic layer", "definition": "As for the value before, at this site.", "eV": {"r²SCAN+rVV10": 0.04, "HSE06-D3(BJ)": 0.04, "rev-vdW-DF2": 0.03, "RPBE": 0.04}, "agreement": "The slab's 3 methods with dispersion agree on the sign, and span 0.01 eV. RPBE, without dispersion, has the same sign as r²SCAN+rVV10."}], "notes": ["HSE06-D3(BJ)'s values are less sure, since the program warned of the state “N in the third atomic layer (under a dimer row)” (gap may close)."], "states": {"about": "All of these are r²SCAN+rVV10's, unless a key names another method. An atom's number is its place in the cell, and a bonded neighbour is any atom within about 1.3 times the sum of the covalent radii, which at a saddle can be a mere contact. Bader's charges are left out where their basins were doubtful, and on a slab with covalent bonds between like atoms, where their signs can mislead. Löwdin's are on another scale, and are too positive by the electrons that their orbitals miss, as their mean shows. Atoms' moments are Hirshfeld's. A slab's gap and edges are those of the whole thin slab at its k-points, surface states and underside included, so they aren't the material's own. Those points omit Γ, so they can overstate even the slab's gap, and serve only to compare states. The dipole is the whole cell's, and is positive where its positive end is on top.", "each": [{"state": "N in the second atomic layer", "formula": "Si₂₀₇P₁₆NH₃₂", "forms_relaxed_by_dft": 5, "bonded_neighbours_Å": {"N23": "Si39 1.80, Si38 1.83, P7 1.82"}, "loewdin_charges_e": {"N23": -0.82, "mean of all atoms": 0.04}, "moments_muB": {"cell": 1.0, "P11": 0.5, "P12": 0.15}, "gap_eV": {"r²SCAN+rVV10": 0.75, "HSE06-D3(BJ)": 1.2}, "band_edges_from_the_vacuum_eV": {"r²SCAN+rVV10": {"highest_filled": -5.75, "lowest_empty": -5.0}, "HSE06-D3(BJ)": {"highest_filled": -6.0, "lowest_empty": -4.81}}, "dipole_e_Å": -1.05, "positions_Å": "P7 8.15 4.12 24.05; N23 7.79 5.25 22.67; Si38 6.10 5.61 22.07; Si39 9.29 5.71 21.79"}, {"state": "N in the third atomic layer (between the dimer rows)", "formula": "Si₂₀₇P₁₆NH₃₂", "forms_relaxed_by_dft": 3, "bonded_neighbours_Å": {"N38": "Si22 1.83, Si54 1.85, Si58 1.85"}, "loewdin_charges_e": {"N38": -0.86, "mean of all atoms": 0.04}, "moments_muB": {"cell": 1.0, "Si23": 0.54}, "gap_eV": {"r²SCAN+rVV10": 0.75, "HSE06-D3(BJ)": 1.16}, "band_edges_from_the_vacuum_eV": {"r²SCAN+rVV10": {"highest_filled": -5.8, "lowest_empty": -5.05}, "HSE06-D3(BJ)": {"highest_filled": -6.05, "lowest_empty": -4.89}}, "dipole_e_Å": -1.09, "positions_Å": "Si22 3.78 5.77 22.71; N38 5.25 5.77 21.61; Si54 5.63 4.16 20.77; Si58 5.63 7.37 20.77"}, {"state": "N in the third atomic layer (under a dimer row)", "formula": "Si₂₀₇P₁₆NH₃₂", "forms_relaxed_by_dft": 4, "bonded_neighbours_Å": {"N39": "Si55 1.94, Si59 1.94, Si24 1.95, Si23 1.95"}, "loewdin_charges_e": {"N39": -0.8, "mean of all atoms": 0.04}, "moments_muB": {"cell": 1.0}, "gap_eV": {"r²SCAN+rVV10": 0.19, "HSE06-D3(BJ)": 0.34}, "band_edges_from_the_vacuum_eV": {"r²SCAN+rVV10": {"highest_filled": -4.99, "lowest_empty": -4.81}, "HSE06-D3(BJ)": {"highest_filled": -4.96, "lowest_empty": -4.62}}, "dipole_e_Å": -1.07, "positions_Å": "Si23 8.10 5.76 22.85; Si24 11.12 5.77 22.85; N39 9.61 5.77 21.62; Si55 9.61 4.14 20.56; Si59 9.61 7.40 20.56"}, {"state": "N in the fourth atomic layer (between the dimer rows)", "formula": "Si₂₀₇P₁₆NH₃₂", "forms_relaxed_by_dft": 3, "bonded_neighbours_Å": {"N58": "Si75 1.84, Si74 1.84, Si42 1.85"}, "loewdin_charges_e": {"N58": -0.86, "mean of all atoms": 0.04}, "moments_muB": {"cell": 1.0, "Si38": 0.49}, "gap_eV": {"r²SCAN+rVV10": 0.71, "HSE06-D3(BJ)": 1.09}, "band_edges_from_the_vacuum_eV": {"r²SCAN+rVV10": {"highest_filled": -5.71, "lowest_empty": -5.01}, "HSE06-D3(BJ)": {"highest_filled": -5.94, "lowest_empty": -4.85}}, "dipole_e_Å": -1.09, "positions_Å": "Si42 5.77 9.31 21.64; N58 5.77 8.12 20.22; Si74 4.22 7.80 19.27; Si75 7.31 7.80 19.27"}, {"state": "N in the fourth atomic layer (under a dimer row)", "formula": "Si₂₀₇P₁₆NH₃₂", "forms_relaxed_by_dft": 4, "bonded_neighbours_Å": {"N59": "Si43 1.95, Si39 1.95, Si75 2.01, Si76 2.02"}, "loewdin_charges_e": {"N59": -0.79, "mean of all atoms": 0.04}, "moments_muB": {"cell": 1.0}, "gap_eV": {"r²SCAN+rVV10": 0.22, "HSE06-D3(BJ)": 0.42}, "band_edges_from_the_vacuum_eV": {"r²SCAN+rVV10": {"highest_filled": -5.2, "lowest_empty": -4.98}, "HSE06-D3(BJ)": {"highest_filled": -5.2, "lowest_empty": -4.78}}, "dipole_e_Å": -1.11, "positions_Å": "Si39 9.61 6.05 21.42; Si43 9.61 9.33 21.42; N59 9.60 7.69 20.37; Si75 7.87 7.69 19.37; Si76 11.35 7.69 19.37"}, {"state": "N in the sixth atomic layer", "formula": "Si₂₀₇P₁₆NH₃₂", "forms_relaxed_by_dft": 3, "bonded_neighbours_Å": {"N87": "Si71 1.84, Si102 1.84, Si103 1.85"}, "loewdin_charges_e": {"N87": -0.86, "mean of all atoms": 0.04}, "moments_muB": {"cell": 1.0, "Si75": 0.46}, "gap_eV": {"r²SCAN+rVV10": 0.8, "HSE06-D3(BJ)": 1.14}, "band_edges_from_the_vacuum_eV": {"r²SCAN+rVV10": {"highest_filled": -5.77, "lowest_empty": -4.97}, "HSE06-D3(BJ)": {"highest_filled": -5.95, "lowest_empty": -4.81}}, "dipole_e_Å": -1.11, "positions_Å": "Si71 7.65 4.09 18.82; N87 7.68 5.34 17.48; Si102 6.11 5.67 16.57; Si103 9.29 5.65 16.62"}, {"state": "N in the ninth atomic layer", "formula": "Si₂₀₇P₁₆NH₃₂", "forms_relaxed_by_dft": 3, "bonded_neighbours_Å": {"N139": "Si122 1.84, Si151 1.84, Si155 1.84"}, "loewdin_charges_e": {"N139": -0.86, "mean of all atoms": 0.04}, "moments_muB": {"cell": 1.0, "Si123": 0.47}, "gap_eV": {"r²SCAN+rVV10": 0.84, "HSE06-D3(BJ)": 1.18}, "band_edges_from_the_vacuum_eV": {"r²SCAN+rVV10": {"highest_filled": -5.83, "lowest_empty": -4.99}, "HSE06-D3(BJ)": {"highest_filled": -6.0, "lowest_empty": -4.82}}, "dipole_e_Å": -1.12, "positions_Å": "Si122 6.03 7.69 14.72; N139 7.28 7.69 13.38; Si151 7.59 6.09 12.51; Si155 7.59 9.28 12.51"}]}, "notes_on_the_results": {"doubts": ["The slab is bonded otherwise in the state “N in the second atomic layer” than in “N in the ninth atomic layer” (Si123–Si139 formed, and P11–N23 parted), so the energy between them includes that rebuilding.", "The slab is bonded otherwise in the state “N in the third atomic layer (between the dimer rows)” than in “N in the ninth atomic layer” (Si123–Si139 formed, and Si23–N38 parted), so the energy between them includes that rebuilding.", "The slab is bonded otherwise in the state “N in the third atomic layer (under a dimer row)” than in “N in the ninth atomic layer” (Si123–Si139 formed), so the energy between them includes that rebuilding.", "The slab is bonded otherwise in the state “N in the fourth atomic layer (between the dimer rows)” than in “N in the ninth atomic layer” (Si123–Si139 formed, and Si38–N58 parted), so the energy between them includes that rebuilding.", "The slab is bonded otherwise in the state “N in the fourth atomic layer (under a dimer row)” than in “N in the ninth atomic layer” (Si123–Si139 formed), so the energy between them includes that rebuilding.", "The slab is bonded otherwise in the state “N in the sixth atomic layer” than in “N in the ninth atomic layer” (Si123–Si139 formed, and Si75–N87 parted), so the energy between them includes that rebuilding.", "In the state “N in the second atomic layer”, P11–N23 has opened to 3.37 Å, so the dopant doesn't have all of that site's bonds.", "In the state “N in the third atomic layer (between the dimer rows)”, Si23–N38 has opened to 3.45 Å, so the dopant doesn't have all of that site's bonds."]}, "run_times": ["a run of our DFT code that needed more memory, 25 runs (256 atoms): 362 to 3,431 s each on 16 vCPUs (AMD EPYC, Intel Xeon).", "r²SCAN+rVV10 relaxation in our DFT code, with the learned potential PET-MAD choosing the steps, 25 runs (256 atoms): 369 to 1,292 s each on 32 vCPUs (AMD EPYC, Intel Xeon).", "r²SCAN+rVV10 single point in our DFT code, with a search for lower electronic states, 25 runs (256 atoms): 254 to 1,942 s each on 16 vCPUs (AMD EPYC, AMD EPYC 9755, Intel Xeon, Intel Xeon 6975P-C).", "rev-vdW-DF2 single point in our DFT code, with a search for lower electronic states, 7 runs (256 atoms): 339 to 1,576 s each on 16 vCPUs (AMD EPYC 9755, Intel Xeon, Intel Xeon 6975P-C).", "RPBE single point in our DFT code, with a search for lower electronic states, 7 runs (256 atoms): 261 to 430 s each on 16 vCPUs (AMD EPYC, AMD EPYC 9755, Intel Xeon).", "HSE06-D3(BJ) single point in our DFT code, with a search for lower electronic states, 7 runs (256 atoms): 33 to 56 s each on one H100."]}